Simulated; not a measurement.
{"formula": "Pd2CuAu", "space_group": "R-3m", "property": "plasma frequency and Fermi velocity", "method": {"name": "r²SCAN", "program": "The DFT code and BoltzTraP2 26.3.1", "known_error": "In our tests on 28 metals, its plasma frequencies missed the measured ones by 13% in the median and were mostly too high, most of all in the magnets Fe and FeSn, at 1.7 and 2.6 times the measured."}, "notes": ["BoltzTraP2 interpolated the bands from 1064 irreducible k-points. The sums over the Fermi surface are at 300 K, without spin–orbit coupling. The plasma frequency is Drude's, unscreened. All electrons are taken to have one mean free path λ, which isn't calculated. Correlations that make electrons heavier are left out."], "caution": "The crystal's structure or ground state is in some doubt; see the notes after the results.", "values": {"plasma_frequency_eV": 6.14, "rms_fermi_velocity_1e5_m_per_s": 6.32, "resistivity_times_mean_free_path_1e-16_ohm_m2": 9.22, "lowest_plasma_frequency_eV": 5.68, "highest_plasma_frequency_eV": 6.35, "resistivity_times_mean_free_path_along_best_axis_1e-16_ohm_m2": 7.85, "resistivity_times_mean_free_path_along_worst_axis_1e-16_ohm_m2": 14.1}, "structure": {"cell": {"a": 2.789, "c": 26.429}, "sites": [["Pd", "6c", 0, 0, 0.2563], ["Cu", "3a", 0, 0, 0], ["Au", "3b", 0, 0, 0.5]], "relaxed_in": "r²SCAN", "starting_structure": "a calculated one from the Alexandria database"}, "ground_state": {"method": "r²SCAN", "program": "dft", "energy_above_hull_meV_per_atom": 45, "magnetic_order": "none"}, "notes_on_the_results": {"notes": ["The plasma frequency is 6.35 eV in the ab plane and 5.68 along c, with a root mean square of 6.14. On their own k-mesh, these sums have 0.53 states per eV and atom at the Fermi level.", "The resistivity times λ is 7.85 × 10⁻¹⁶ Ω m² in the ab plane and 14.1 along c, with a harmonic mean of 9.22.", "The remaining notes are on the crystal's structure and ground state.", "Another structure of this formula, one from Alexandria in space group P4/mmm, lies 33 meV per atom below the crystal."]}, "run_times": {"this_property": ["r²SCAN single point with band energies, 4 runs (4 atoms, 784 k-points): from 11 s (bands at 140 k-points) to 39 s (bands at 320 k-points) on 4 vCPUs (Intel Xeon), summing to 84 s.", "r²SCAN single point with band energies (4 atoms, 784 k-points, bands at 1,064 k-points): 10 s on 16 vCPUs (Intel Xeon).", "BoltzTraP2, band interpolation and Boltzmann transport, 3 runs (4 atoms, 8 bands): from 12 s (140 irreducible k-points) to 13 s (1,064 irreducible k-points) on 4 vCPUs (AMD EPYC), summing to 38 s.", "Together these used 11 vCPU-minutes."]}}